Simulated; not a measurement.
{"formula": "BaLa2NiO5", "space_group": "Immm", "property": "phonon spectrum", "method": {"name": "harmonic phonons by finite displacements in r²SCAN+U", "program": "Our DFT code for the forces and phonopy 4.13 for the interpolation, with our own scripts for the force constants and sums", "known_error": "In our tests of r²SCAN, 11 of 136 crystals with a measured structure had an imaginary mode, and in 7 crystals whose lowest mode was at 20i to 73i cm⁻¹, VASP's lay within 9 cm⁻¹ of it."}, "notes": ["The force constants are from frozen waves at 6 distinct wavevectors, on a superlattice that is at least 7 Å across.", "Its magnetic state has less symmetry than its space group, as has any distortion that comes with it, which can split modes, and where it makes two kinds of one named point, the softer is listed.", "The LO–TO splitting is from Born charges and ε∞ found by perturbation theory in our DFT code with PBEsol+U, on the crystal as relaxed in PBEsol+U, with a U of 6.2 eV on Ni, so the longitudinal modes and the highest frequency are less sure than the rest.", "The optical frequencies at Γ are without the shift of the longitudinal modes.", "The zone's boundary is listed only where a wave doubles the cell.", "A negative frequency is an imaginary one.", "Wavevectors q are in the reciprocal axes of the conventional cell.", "The remaining notes are on the crystal's structure and ground state.", "In our tests on oxides of divalent Mn or Ni, the gap in r²SCAN with a U was mostly too narrow, by up to 1.8 eV.", "r²SCAN+U can choose the wrong magnetic order, or give one to a crystal that really has none."], "caution": "Some of these results are doubtful; see the notes after them.", "structure": {"cell": {"a": 3.888, "b": 6.038, "c": 11.851}, "sites": [["Ba", "2a", 0, 0, 0], ["La", "4j", 0.5, 0, 0.2979], ["Ni", "2c", 0.5, 0.5, 0], ["O", "2d", 0.5, 0, 0.5], ["O", "8l", 0, 0.2422, 0.3584]], "relaxed_in": "r²SCAN+U (U = 2.4 eV on Ni)", "starting_structure": "a calculated one from the Open Quantum Materials Database"}, "values": {"has_imaginary_modes": true, "most_imaginary_frequency_cm-1": -37, "most_imaginary_at": "q = (1/2, 0, 1/2)", "highest_frequency_cm-1": 674, "optical_frequencies_at_gamma_cm-1": [-14, 69, 97, 101, 123, 145, 164, 167, 171, 190, 209, 235, 252, 259, 276, 287, 294, 327, 330, 379, 398, 449, 537, 647], "highest_longitudinal_frequency_at_gamma_cm-1": 674, "frequencies_at_zone_boundary_cm-1": {"q = (1/2, 0, 1/2)": [-37, 63, 77, 87, 113, 118, 130, 138, 140, 151, 173, 182, 213, 240, 261, 269, 278, 294, 311, 321, 326, 327, 387, 388, 481, 515, 650], "q = (0, 0, 1)": [-17, 53, 61, 79, 86, 87, 104, 128, 138, 147, 163, 176, 191, 195, 241, 245, 261, 282, 294, 298, 349, 363, 414, 433, 532, 544, 647], "q = (0, 1/2, 1/2)": [-11, 63, 68, 75, 84, 100, 116, 136, 148, 165, 165, 181, 197, 239, 252, 270, 271, 272, 296, 305, 352, 384, 397, 405, 509, 539, 647], "q = (1/2, 1/2, 0)": [60, 74, 75, 83, 96, 122, 126, 134, 151, 157, 190, 214, 216, 230, 270, 282, 283, 294, 314, 344, 350, 355, 370, 370, 453, 513, 649]}, "dispersion_cm-1": {"(ζ, 0, 0)": {"ζ = 0": [0, 0, 0, 41, 69, 97, 101, 123, 145, 164, 171, 190, 209, 214, 235, 252, 259, 276, 287, 327, 330, 379, 398, 443, 449, 537, 674], "ζ = 1/2*": [-36, 64, 75, 87, 118, 119, 132, 140, 143, 143, 176, 178, 206, 246, 250, 273, 295, 298, 308, 309, 326, 327, 381, 398, 475, 518, 650], "ζ = 7/12*": [-39, 65, 80, 84, 107, 114, 115, 138, 149, 158, 175, 178, 204, 245, 249, 276, 282, 292, 305, 314, 328, 335, 388, 404, 471, 519, 653], "ζ = 1": [-17, 53, 61, 79, 86, 87, 104, 128, 138, 147, 163, 176, 191, 195, 241, 245, 261, 282, 294, 298, 349, 363, 414, 433, 532, 544, 647]}, "(0, ζ, 0)": {"ζ = 0": [-14, 0, 0, 0, 83, 101, 117, 123, 146, 164, 167, 171, 190, 209, 235, 259, 276, 287, 294, 311, 330, 379, 398, 449, 491, 537, 647], "ζ = 1/2*": [-11, 63, 67, 77, 85, 101, 114, 123, 161, 165, 169, 183, 190, 241, 249, 265, 269, 278, 295, 306, 352, 382, 395, 412, 512, 534, 647], "ζ = 1": [-17, 53, 61, 79, 86, 87, 104, 128, 138, 147, 163, 176, 191, 195, 241, 245, 261, 282, 294, 298, 349, 363, 414, 433, 532, 544, 647]}, "(0, 0, ζ)": {"ζ = 0": [-14, 0, 0, 0, 69, 97, 107, 123, 145, 164, 167, 171, 209, 212, 235, 252, 259, 287, 294, 327, 330, 354, 398, 449, 520, 544, 647], "ζ = 1/2*": [-15, 32, 50, 65, 75, 95, 98, 117, 136, 165, 166, 173, 202, 205, 238, 247, 260, 285, 294, 305, 351, 354, 412, 435, 530, 543, 647], "ζ = 1": [-17, 53, 61, 79, 86, 87, 104, 128, 138, 147, 163, 176, 191, 195, 241, 245, 261, 282, 294, 298, 349, 363, 414, 433, 532, 544, 647]}}, "density_of_states": {"bin_width_cm-1": 40, "percent_of_modes": [1, 11, 12, 11, 9, 6, 12, 10, 7, 7, 3, 2, 3, 3, 0, 0, 4], "percent_imaginary": 0.5}, "mean_frequency_cm-1": null, "zero_point_energy_meV_per_atom": null, "vibrational_entropy_J_per_K_mol_atoms": null, "isochoric_heat_capacity_J_per_K_mol_atoms": null}, "ground_state": {"method": "r²SCAN+U", "program": "our DFT code", "energy_above_hull_meV_per_atom": 0, "magnetic_order": "antiferromagnetic"}, "notes_on_the_results": {"notes": ["There are imaginary modes at 4 of the 6 wavevectors that were calculated. The lowest calculated mode is 37i cm⁻¹ at q = (1/2, 0, 1/2). It has 84% of its kinetic energy on O and 16% on Ba. O moves furthest. So the crystal would distort at 0 K, unless zero-point motion prevents it. Heat can make such a structure stable, which harmonic phonons can't show.", "The sums over the modes don't count as values, since they need every mode to be real. With every imaginary mode, which is 0.5% of all, taken as a real one of the same size, the sums over the zone give a mean frequency of 247 cm⁻¹, a zero-point energy of 45.9 meV per atom, and at 298 K an entropy of 27.9 and a heat capacity of 21.6 J/(K·mol of atoms). The lowest gap in the spectrum runs from 545 to 647 cm⁻¹.", "The forces are those of its calculated antiferromagnetic order at 0 K.", "The dispersion's lines are in the reciprocal axes of the conventional cell, and run from Γ up to the wave that doubles the primitive cell. A point with * is interpolated, which is least sure for the lowest branches, and can make a real mode imaginary. At ζ = 0 the longitudinal modes have their shift for that direction. On a superlattice under 10 Å across, a low mode with * can be off by half or more, as one was in our test of HfVGe. A mode with * that lies below the lowest calculated one may be the interpolation's own error. The moments make some equivalent directions unlike. Each line is only one of those, and its indices don't say which."]}, "run_times": {"this_property": ["Our DFT code, r²SCAN+U single point, 80 runs (spin-polarised): from 12 s (18 atoms, 64 k-points) to 38 s (36 atoms, 32 k-points) on 16 vCPUs (AMD EPYC), summing to 31 min.", "Our DFT code, PBEsol+U single point (18 atoms, 32 k-points, spin-polarised): 16 s on 4 vCPUs (AMD EPYC).", "Our DFT code, PBEsol+U single point (18 atoms, 160 k-points, spin-polarised): 16 s on 16 vCPUs (AMD EPYC).", "Our DFT code, PBEsol+U relaxation (18 atoms, 32 k-points, spin-polarised, 6 steps): 13 s on 16 vCPUs (AMD EPYC).", "Our DFT code, PBEsol+U single point with band energies, 3 runs (18 atoms, 160 k-points, spin-polarised): from 16 s (bands at 10 k-points) to 24 s (bands at 69 k-points) on 16 vCPUs (AMD EPYC), summing to 58 s.", "Our DFT code, PBEsol+U DFPT permittivity and Born charges with their ground state (18 atoms, 63 k-points, further k-points of its own for the field's response, spin-polarised): 40 s on 16 vCPUs (AMD EPYC).", "phonopy, phonon spectrum and thermal properties from given force constants (9 atoms): 3 s on 4 vCPUs (Intel Xeon).", "phonopy, phonon density of states from given force constants (9 atoms): 2 s on 4 vCPUs (Intel Xeon).", "phonopy, phonon dispersion from given force constants (9 atoms): 2 s on 4 vCPUs (Intel Xeon).", "Together these used 8.8 vCPU-hours."]}}